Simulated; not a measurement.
{"formula": "CuHgPdO4", "space_group": "Imma", "property": "a calculation that gave no result", "of": {"calculation": "magnetocrystalline anisotropy", "settings": {"functional": "r2SCAN", "self-consistent": false}}, "method": {"name": "magnetocrystalline anisotropy, for the crystal as relaxed in r²SCAN+U (U = 3 eV on Cu)", "program": "dft"}, "notes": ["The remaining notes are on the crystal's structure and ground state.", "In our tests on ten oxides and oxychlorides of divalent Cu, the gap in r²SCAN with a U missed measured ones by 0.4 eV on average, and was from 1.0 too narrow to 0.4 too wide.", "r²SCAN+U can choose the wrong magnetic order, or give one to a crystal that really has none.", "Where Cu is beyond divalent, the gap and the moments can be false: r²SCAN with a U gave both to LaCuO₃, whose films are paramagnetic metals (Wang et al., arXiv:2504.07369, 2025)."], "structure": {"cell": {"a": 5.742, "b": 6.159, "c": 9.743}, "sites": [["Cu", "4c", 0.25, 0.25, 0.25], ["Hg", "4e", 0, 0.25, 0.6619], ["Pd", "4a", 0, 0, 0], ["O", "8h", 0, 0.0412, 0.2049], ["O", "8i", 0.225, 0.25, 0.9997]], "relaxed_in": "r²SCAN+U (U = 3 eV on Cu)", "starting_structure": "a calculated one from the Alexandria database"}, "ground_state": {"method": "r²SCAN+U", "program": "dft", "energy_above_hull_meV_per_atom": 5, "magnetic_order": "antiferromagnetic"}, "notes_on_the_results": {"notes": ["The anisotropy is not settled, since spin–orbit coupling cants the spins or mixes the levels too strongly for second variation to hold. Second variation gives K = 459.99 MJ/m³, which isn't given as a value. Spin–orbit coupling is added to the collinear state by second variation. In r²SCAN the spin moments within atomic spheres are Cu ±0.63; O1 ±0.15 and 0.00 μB. This calculation leaves out the U, so its moments and gap differ from the ground state's. Without spin–orbit coupling, and on a rough k-mesh, the gap is about 0.5 eV. The finest k-mesh has 504 points, with 188 empty bands and a smearing of 0.05 eV."]}, "run_times": {"this_calculation": ["r²SCAN single point with force-theorem magnetic anisotropy, 2 runs (28 atoms, 63 k-points, spin-polarised): 6.0 min and 25 min (504-point k-mesh for the non-self-consistent bands) on 16 vCPUs (Intel Xeon).", "pymatgen, Ewald sums of magnetic dipoles: 1 s on 4 vCPUs (AMD EPYC).", "Together these used 8.1 vCPU-hours."]}}